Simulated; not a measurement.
{"formula": "YMgFe", "space_group": "C2/m", "property": "plasma frequency and Fermi velocity", "method": {"name": "r²SCAN", "program": "The DFT code and BoltzTraP2 26.3.1", "known_error": "In our tests on 28 metals, its plasma frequencies missed the measured ones by 13% in the median and were mostly too high, most of all in the magnets Fe and FeSn, at 1.7 and 2.6 times the measured."}, "notes": ["BoltzTraP2 interpolated the bands from 432 irreducible k-points. The sums over the Fermi surface are at 300 K, without spin–orbit coupling. The plasma frequency is Drude's, unscreened. All electrons are taken to have one mean free path λ, which isn't calculated. Correlations that make electrons heavier are left out.", "These are the figures of the magnetic order that is given, and can change much with that order.", "The remaining notes are on the crystal's structure and ground state.", "r²SCAN puts the magnetic metals Cr, Fe and Co too low in energy beside many of their compounds, so one that has been made can seem unstable, most of all where that element is among its competing phases.", "r²SCAN can give a metal moments that are too large, or that the real one lacks, and can choose the wrong order."], "structure": {"cell": {"a": 13.077, "b": 3.782, "c": 5.483, "beta": 98.05}, "sites": [["Y", "4i", 0.1343, 0, 0.3292], ["Mg", "4i", 0.4182, 0, 0.1924], ["Fe", "4i", 0.2301, 0, 0.8738]], "relaxed_in": "r²SCAN", "starting_structure": "a calculated one from the Alexandria database"}, "values": {"plasma_frequency_eV": 3.18, "rms_fermi_velocity_1e5_m_per_s": 3.55, "resistivity_times_mean_free_path_1e-16_ohm_m2": 19.8, "lowest_plasma_frequency_eV": 2.79, "highest_plasma_frequency_eV": 3.7, "resistivity_times_mean_free_path_along_best_axis_1e-16_ohm_m2": 15.4, "resistivity_times_mean_free_path_along_worst_axis_1e-16_ohm_m2": 29.1, "spin_polarisation_of_current_percent": 27}, "ground_state": {"method": "r²SCAN", "program": "dft", "energy_above_hull_meV_per_atom": 157, "magnetic_order": "ferromagnetic"}, "notes_on_the_results": {"notes": ["The plasma frequency is 3.70 eV along b, 2.98 at 11° from [10−1] and 2.79 at 32° from the normal to the ab plane, with a root mean square of 3.18.", "The resistivity times λ is 15.4 × 10⁻¹⁶ Ω m² along b, 19.2 at 7° from c and 29.1 at 7° from the normal to the bc plane, with a harmonic mean of 19.8.", "The mean plasma frequency is 2.53 eV for the majority spin and 1.92 eV for the minority spin, which add in squares. In these sums the two spins have 0.24 and 0.45 states per eV and atom, with root-mean-square velocities of 4.81 and 2.65 × 10⁵ m/s. With one relaxation time, the current's spin polarisation is 27%, in favour of the majority spin."]}, "run_times": {"this_property": ["r²SCAN single point with band energies, 3 runs (6 atoms, 800 k-points, spin-polarised): from 15 s (bands at 164 k-points) to 56 s (bands at 432 k-points) on 16 vCPUs (Intel Xeon), summing to 1.7 min.", "BoltzTraP2, band interpolation and Boltzmann transport, 2 runs (6 atoms, 10 bands): 9 s (164 irreducible k-points) and 10 s (432 irreducible k-points) on 4 vCPUs (Intel Xeon).", "Together these used 29 vCPU-minutes."]}}